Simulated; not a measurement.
{"formula": "Fe3AlGe", "space_group": "R-3m", "property": "magnetic moments under pressure", "method": {"name": "r²SCAN, from cells of slightly less and more volume with the shape and atoms relaxed, at 0 K", "program": "dft", "known_error": "In our tests of r²SCAN on three strongly magnetic metals, the net moment's fall with pressure was within 12% of the measured one in two of them, but three times too small in YFe₂, and in 29 crystals whose d ln m/d ln V was 1 or more, another meta-GGA found no magnetic order in half, and typically differed by a factor of two in the rest."}, "notes": ["The remaining notes are on the crystal's structure and ground state.", "r²SCAN puts the magnetic metals Cr, Fe and Co too low in energy beside many of their compounds, so one that has been made can seem unstable, most of all where that element is among its competing phases.", "r²SCAN can give a metal moments that are too large, or that the real one lacks, and can choose the wrong order."], "caution": "Some of these results are doubtful; see the notes after them.", "structure": {"cell": {"a": 5.037, "c": 18.687}, "sites": [["Fe", "18h", 0.1659, 0.8341, 0.4417], ["Al", "6c", 0, 0, 0.1086], ["Ge", "6c", 0, 0, 0.3317]], "relaxed_in": "r²SCAN", "starting_structure": "a calculated one from the Alexandria database"}, "values": {"log_moment_slope_with_log_volume": 0.85, "hydrostatic_bulk_modulus_GPa": 121}, "ground_state": {"method": "r²SCAN", "program": "dft", "energy_above_hull_meV_per_atom": 86, "magnetic_order": "antiferromagnetic"}, "notes_on_the_results": {"notes": ["With 2% less and more volume (steps of 0.02 in ln V), and the shape and atoms relaxed, in the same magnetic order, the pressure changes by +2.55 and −2.29 GPa, which is a bulk modulus of 121 GPa. Each 1% of volume changes a by 0.29% and c by 0.41%.", "The integral of the spin density's size, which is 1.60 μB per atom, changes by −1.69% when squeezed and by +1.71% when stretched, so d ln m/d ln V is 0.85.", "In this method a strain lowers the structure's energy, so it is mechanically unstable, and these results are for it with its symmetry kept."]}, "run_times": {"this_property": ["r²SCAN relaxation in a fixed cell, 5 runs (20 atoms, 432 k-points, spin-polarised): from 23 s (1 step) to 40 s (4 steps) on 16 vCPUs (AMD EPYC), summing to 2.6 min."]}}